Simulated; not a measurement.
{"formula": "Na4CuAuAs2", "space_group": "C2/m", "property": "relaxed structure and formation energy", "method": {"name": "r²SCAN", "program": "dft", "known_error": "On compounds other than oxides and halides in our tests, it missed measured formation enthalpies by 0.06 eV per atom and volumes by 1.6% on average. Its competing phases and elements may have used any of our builds. Put on one zero, their energies agreed within 0.13 meV per atom in nine of ten, but about one magnetic run in fifty ended in another state."}, "notes": ["A learned potential took the relaxation's first steps, and DFT finished it. No distortion of lower symmetry was looked for, except any that an order of spins or orbitals brings, so the crystal may be unstable against one.", "The values with spin–orbit coupling rest on a further run, with no atom moved. All the others leave it out.", "The hull is built from a list of measured and predicted phases of these elements, in the same method. Most of those were relaxed by a learned potential and then loosely by DFT, which in a few left the potential's cell as it was.", "In our tests the cohesive energies of 22 transition metals missed by 0.4 eV per atom on average, and a compound carries its elements' errors in proportion.", "The formation energy is relative to bcc Na, fcc Cu, fcc Au and black As (not its usual form).", "Our list of phases has no other structure of this formula, so none was compared.", "With spin–orbit coupling a gap in r²SCAN is usually too narrow, so it needn't be nearer the real one than the gap without."], "structure": {"cell": {"a": 7.168, "b": 8.799, "c": 5.432, "beta": 91.37}, "sites": [["Na", "8j", 0.1483, 0.3235, 0.2533], ["Cu", "2a", 0, 0, 0], ["Au", "2c", 0, 0, 0.5], ["As", "4i", 0.2791, 0, 0.2313]], "relaxed_in": "r²SCAN", "before_relaxation": {"source": "a calculated one from the Open Quantum Materials Database", "space_group": "C2/m", "cell": {"a": 7.096, "b": 8.833, "c": 5.528, "beta": 90.9}, "sites": [["Na", "8j", 0.1511, 0.3225, 0.2527], ["Cu", "2a", 0, 0, 0], ["Au", "2c", 0, 0, 0.5], ["As", "4i", 0.2846, 0, 0.2289]]}}, "values": {"formation_energy_eV_per_atom": -0.539, "energy_above_hull_meV_per_atom": 0, "cohesive_energy_eV_per_atom": 2.71, "band_gap_eV": 0.72, "gap_is_direct": false, "least_direct_gap_eV": 0.81, "density_g_per_cm3": 4.87, "volume_Å3_per_atom": 21.41, "magnetic_order": "none", "formation_energy_with_spin_orbit_eV_per_atom": -0.539, "band_gap_with_spin_orbit_eV": 0.6, "least_direct_gap_with_spin_orbit_eV": 0.75, "dimensions_of_bonding": 3, "is_polar": false, "nearest_neighbours_Å": {"Cu–As": 2.34, "Au–As": 2.5, "Na–As": 3.0}, "neighbours": {"Na": "4 As at 3.00 to 3.23 Å, 1 Na at 3.11 Å and 1 Au at 3.22 Å [NaAs₄, with angles of 83 to 138°]", "Cu": "2 As at 2.34 Å (180° apart) and 2 Au at 2.72 Å", "Au": "2 As at 2.50 Å, 2 Cu at 2.72 Å and 4 Na at 3.22 Å", "As": "1 Cu at 2.34 Å, 1 Au at 2.50 Å (Cu–As–Au 68°) and 8 Na at 3.00 to 3.23 Å"}, "shortest_distances_of_other_pairs_Å": {"Na–Cu": 3.29}, "lowest_mixture_of_other_formulas": [{"formula": "Na2AuAs", "space_group": "Cmcm", "share_of_atoms": 0.5, "formation_energy_eV_per_atom": -0.589, "structure_is_from": "the Materials Project"}, {"formula": "Na2CuAs", "space_group": "Cmcm", "share_of_atoms": 0.5, "formation_energy_eV_per_atom": -0.467, "structure_is_from": "the Materials Project"}], "energy_above_that_mixture_meV_per_atom": -11}, "notes_on_the_results": {"notes": ["Through its 4 As, Na shares a face with 1 Na, edges with 6 Na, and corners with 13 Na (Na–As–Na 78 to 161°). That count leaves out Cu and Au.", "The relaxed crystal is itself among the listed phases, one from OQMD.", "No moments survive from a start with parallel spins.", "The band gap is indirect, from a point near k = (0.53, 0, 0) to Γ. The least direct gap lies at the zone-boundary point k = (0, 1, 0). Here k is in the reciprocal axes of the conventional cell.", "At its size, the gap in r²SCAN is typically 20 to 40% too narrow, by our tests, and can be under half the real one."]}, "run_times": {"relaxation_and_ground_state": ["The learned potential PET-MAD, first guess at the structure, which DFT may not use (8 atoms): 17 s on 4 vCPUs (AMD EPYC).", "r²SCAN single point, 4 runs (8 atoms): from 6 s (75 k-points) to 14 s (288 k-points) on 4 vCPUs, summing to 42 s.", "r²SCAN relaxation (8 atoms, 120 k-points, 5 steps): 7 s on 16 vCPUs (Intel Xeon).", "r²SCAN single point with band energies (8 atoms, 144 k-points, bands at 205 k-points): 10 s on 16 vCPUs (Intel Xeon).", "r²SCAN single point with band energies (8 atoms, 144 k-points, bands at 20 k-points): 9 s on 4 vCPUs (AMD EPYC).", "r²SCAN+SOC single point with band energies, 2 runs (8 atoms, 75 k-points): 9 s (bands at 10 k-points) and 10 s (with a search for the band edges over many further k-points) on 16 vCPUs (Intel Xeon).", "Together these used 14 vCPU-minutes."]}}